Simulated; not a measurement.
{"formula": "CaMg2N2", "space_group": "P-3m1", "property": "point defect", "of": {"defect": "Al on Mg's site"}, "method": {"name": "DD-RSH-CAM supercell at one k-point, with the atoms held where r²SCAN left them after a search in PBEsol, and corrected for its size", "program": "VASP 6.6.1, with our DFT code for the band gap and the permittivities, and pydefect 0.10.1 for the correction", "known_error": "Seventeen donors' levels were 0.19 eV from measured ones on average, but the six deeper than 0.1 eV were 0.4 off and the worst 1.7."}, "notes": ["Charges from +1 to −1 were calculated, in a supercell of 90 atoms whose images lie 10.6 Å apart. There, at one mean-value k-point, away from Γ, VASP relaxed eleven defect structures with PBEsol, and then, with r²SCAN, the best at each charge that the defect held. A relaxation stops, often at its first step in the second functional, once it is predicted to gain under 4 meV more in the first or 8 meV in the second, and that gain is counted. One that runs out of steps may have up to 50 meV left. The size correction (after Kumagai and Oba) uses a static permittivity of 13 to 21 by axis.", "Only the nearest neighbours are listed, so longer bonds may be left out.", "A shallow level's depth isn't the hybrid's own, since the model takes its mass and permittivity from the study in r²SCAN.", "The remaining notes are on the crystal's structure and ground state.", "The gap in r²SCAN is typically 20 to 30% too narrow, by our tests."], "structure": {"cell": {"a": 3.53, "c": 6.056}, "sites": [["Ca", "1a", 0, 0, 0], ["Mg", "2d", "1/3", "2/3", 0.3598], ["N", "2d", "1/3", "2/3", 0.7331]], "relaxed_in": "r²SCAN", "starting_structure": "a calculated one from the Materials Project"}, "values": {"host_band_gap_eV": 3.68, "stable_charges": [1, 0], "transition_levels": [{"charges": "+1/0", "above_valence_band_eV": 3.66, "below_conduction_band_eV": 0.01, "kind": "shallow donor"}]}, "ground_state": {"method": "r²SCAN", "program": "our DFT code", "energy_above_hull_meV_per_atom": 0, "magnetic_order": "none"}, "notes_on_the_results": {"notes": ["VASP then ran DD-RSH-CAM on three of the defect's structures and on the perfect cell, with the atoms held. Those are the states that were stable in r²SCAN or might become so, and the hybrid hasn't tested any other charge. The valence-band top is the perfect cell's highest level, moved by r²SCAN's step from its k-point to the true top, and the gap of 3.7 eV is DD-RSH-CAM's by our DFT code. DD-RSH-CAM's share of exact exchange falls from 100% at short range to 19% at long range, which is the inverse of the crystal's electronic permittivity, and is half way between at 0.4 Å.", "As the Fermi level rises through the gap, the defect's charge goes from +1 to 0. (+1/0) is shallow: no deeper state of its electron was found, and a hydrogen-like model with a calculated band mass of 0.25 free-electron masses binds it by roughly 0.015 eV. No negative state was found to be stable in the gap (though the crossing (+1/−1) lies only 0.45 eV inside the conduction band).", "Counting from the valence-band top, the study from r²SCAN's energies, in HSE06's gap of 3.3 eV, has (+1/0) shallow, about 0.015 eV from the conduction-band bottom by a hydrogen-like model.", "At a charge of +1, it has 4 N at 1.96 to 2.01 Å, where Mg had 4 N at 2.11 to 2.26 Å.", "In DD-RSH-CAM some of the charge is in a band at a charge of 0, so that state is left out.", "These further numbers aren't settled. A state at a charge of 0 isn't counted, since some of the charge is in a band. If it is counted, then by DD-RSH-CAM's own states, at +1, 0 and −1, (+1/0) lies 0.28 eV inside the conduction band. The energy of so spread an electron depends on the cell. At its one k-point, the perfect crystal's lowest empty level lies 0.81 eV above the conduction-band bottom, and the electron gains up to 0.33 eV by exchange with itself."]}, "run_times": {"this_property": ["Our DFT code, r²SCAN DFPT permittivity and Born charges with their ground state (5 atoms, 288 k-points, further k-points of its own for the field's response): 12 s on 4 vCPUs (AMD EPYC).", "Our DFT code, RPA@r²SCAN dielectric matrix at one q-point with its ground state (5 atoms, 9 k-points, 587 empty bands, 150 eV screening cutoff): 5 s on 4 vCPUs (AMD EPYC).", "Our DFT code, DD-RSH-CAM single point (5 atoms, 196 k-points): 7 s on 16 vCPUs (AMD EPYC).", "Our DFT code, DD-RSH-CAM's screened stand-in single point with band energies (5 atoms, 196 k-points, bands at 2 k-points): 41 s on 16 vCPUs (AMD EPYC).", "Our DFT code, r²SCAN single point (5 atoms, 196 k-points): 4 s on 4 vCPUs (AMD EPYC).", "Our DFT code, HSE06 single point with band energies (5 atoms, 196 k-points, bands at 2 k-points): 14 s on 16 vCPUs (AMD EPYC).", "Our DFT code, r²SCAN single point with band energies (5 atoms, 320 k-points, bands at 4 k-points): 5 s on 4 vCPUs (AMD EPYC).", "Our DFT code, r²SCAN DFPT Γ-point phonons, permittivity and Born charges with their ground state (5 atoms, 288 k-points, further k-points of its own for the field's response): 13 s on 16 vCPUs (AMD EPYC).", "pydefect, finite-size charge corrections, 13 runs: 2 to 3 s each on 4 vCPUs (AMD EPYC), summing to 36 s.", "Its runs, timed or not, include those on the perfect crystal, and the semilocal search for the defect's structures."]}}